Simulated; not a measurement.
{"formula": "Al2(PO4)(OH)3", "space_group": "C2/m", "property": "Seebeck coefficient against doping and temperature", "of": {"carriers": "electrons"}, "method": {"name": "Boltzmann equation at a constant relaxation time, on HSE06's bands with spin–orbit coupling, as our own script fitted them to its levels and r²SCAN's", "program": "The DFT code and BoltzTraP2 26.3.1", "known_error": "In our only tests with gaps over 1 eV in r²SCAN, on three oxides and TiCoSb, whose gaps reach 2.2 eV, it fell short of all 14 measured coefficients, typically by a third."}, "notes": ["BoltzTraP2 interpolated the bands from 155 k-points that symmetry leaves distinct, and misses further points near the edges by about 1 meV.", "Each mass is that of one parabolic band with as many electrons and the same conductivity or Seebeck coefficient.", "The values without an axis are for grains of all orientations side by side. In so low a symmetry the axes are the conductivity's principal ones, which are found anew at each doping and temperature.", "While one sign of carrier conducts, the coefficient depends on how the relaxation time changes with energy, and not on its length. The second set of values has scattering in proportion to the density of states, which in doped crystals missed measurements by more, nearly always falling short, and sometimes had the wrong sign.", "The highest power factor is sought among the dopings of 10¹⁷ to 10²¹ per cm³ that give the coefficient the carriers' own sign, and leave the Fermi level within 0.5 eV of the gap.", "Doping only moves the Fermi level in the static crystal's bands, which is crude at 10²¹ per cm³. Phonon drag and polarons are left out, and whether the crystal can be so doped or so heated isn't calculated.", "The remaining notes are on the crystal's structure and ground state.", "The gap in r²SCAN is typically 20 to 30% too narrow, by our tests."], "caution": "Some of these results are doubtful; see the notes after them.", "structure": {"cell": {"a": 13.173, "b": 8.016, "c": 5.071, "beta": 112.35}, "sites": [["Al", "4g", 0, 0.1989, 0], ["Al", "4i", 0.1868, 0, 0.9735], ["H", "4i", 0.1309, 0, 0.3977], ["H", "8j", 0.1037, 0.2497, 0.6786], ["P", "4i", 0.3508, 0, 0.6226], ["O", "4i", 0.0864, 0, 0.1949], ["O", "4i", 0.2549, 0, 0.7244], ["O", "4i", 0.3028, 0, 0.2943], ["O", "8j", 0.0801, 0.3423, 0.2855], ["O", "8j", 0.105, 0.1813, 0.8367]], "relaxed_in": "r²SCAN", "starting_structure": "a calculated one from the Materials Project"}, "values": {"net_doping_per_cm3": [1e+18, 1e+19, 1e+20, 1e+21], "seebeck_coefficient_microvolt_per_K": {"300 K": [-400, -209, -67, null], "600 K": [-490, -294, -121, null], "900 K": [-543, -346, -163, null]}, "seebeck_coefficient_with_scattering_by_density_of_states_microvolt_per_K": {"300 K": [-351, -167, -44, null], "600 K": [-442, -249, -87, null], "900 K": [-495, -299, -122, null]}, "seebeck_coefficient_by_axis_microvolt_per_K": {"best conducting": {"300 K": [-400, -209, -67, null], "600 K": [-490, -295, -122, null], "900 K": [-543, -347, -163, null]}, "second": {"300 K": [-400, -209, -67, null], "600 K": [-490, -294, -121, null], "900 K": [-543, -346, -163, null]}, "third": {"300 K": [-400, -209, -67, null], "600 K": [-490, -294, -121, null], "900 K": [-543, -346, -163, null]}}, "conductivity_over_relaxation_time_1e18_per_ohm_m_s": {"300 K": [0.058, 0.57, 5.6, null], "600 K": [0.056, 0.56, 5.5, null], "900 K": [0.055, 0.55, 5.4, null]}, "conductivity_over_relaxation_time_by_axis_1e18_per_ohm_m_s": {"best conducting": {"300 K": [0.058, 0.58, 5.6, null], "600 K": [0.057, 0.57, 5.6, null], "900 K": [0.056, 0.56, 5.5, null]}, "second": {"300 K": [0.058, 0.58, 5.6, null], "600 K": [0.057, 0.57, 5.5, null], "900 K": [0.056, 0.56, 5.5, null]}, "third": {"300 K": [0.056, 0.56, 5.4, null], "600 K": [0.055, 0.55, 5.4, null], "900 K": [0.054, 0.54, 5.3, null]}}, "fermi_level_above_the_conduction_band_bottom_eV": {"300 K": [-0.05, 0.02, 0.15, null], "600 K": [-0.16, -0.04, 0.14, null], "900 K": [-0.29, -0.11, 0.12, null]}, "conductivity_mass_in_electron_masses": {"300 K": [0.49, 0.49, 0.51, null], "600 K": [0.5, 0.5, 0.51, null], "900 K": [0.51, 0.51, 0.52, null]}, "seebeck_mass_in_electron_masses": {"300 K": [0.48, 0.48, 0.49, null], "600 K": [0.49, 0.49, 0.49, null], "900 K": [0.49, 0.49, 0.49, null]}, "highest_power_factor_over_relaxation_time_1e10_W_per_m_K2_s": {"300 K": 2.9, "600 K": 8.1, "900 K": 15}, "doping_at_that_power_factor_per_cm3": {"300 K": 3e+19, "600 K": 9e+19, "900 K": 2e+20}, "seebeck_coefficient_at_that_power_factor_microvolt_per_K": {"300 K": -129, "600 K": -131, "900 K": -134}, "gap_of_these_bands_eV": 7.4}, "ground_state": {"method": "r²SCAN", "program": "dft", "energy_above_hull_meV_per_atom": 0, "magnetic_order": "none"}, "notes_on_the_results": {"notes": ["The bands are r²SCAN's, corrected by a fit to HSE06's own levels at 41 k-points. Near the edges the fit misses a point that is left out of it by about 3 meV, on average.", "The bands have a gap of 7.40 eV, against a gap of 6.19 eV in r²SCAN with spin–orbit coupling.", "Within 0.3 eV of their bottom, the conduction bands have minima at Γ (one valley).", "A null Seebeck coefficient at one doping is where the Fermi level would lie over 0.5 eV beyond the gap, which wasn't calculated."]}, "run_times": {"this_property": ["r²SCAN+SOC single point with band energies, 5 runs (26 atoms, 36 k-points): from 11 s (bands at 11 k-points) to 38 s (bands at 106 k-points) on 16 vCPUs (AMD EPYC), summing to 95 s.", "Gaussian-process model of a hybrid's correction to the bands, 3 runs: 2 to 3 s each on 4 vCPUs, summing to 7 s.", "HSE06+SOC single point with band energies, 2 runs (26 atoms, 24 k-points, light settings): 74 s (bands at 12 k-points) and 2.1 min (bands at 18 k-points) on 16 vCPUs (AMD EPYC).", "BoltzTraP2, band interpolation and Boltzmann transport (26 atoms, 10 bands, 155 irreducible k-points): 6 s on 4 vCPUs (Intel Xeon).", "BoltzTraP2, band interpolation and search for valleys (26 atoms, 10 bands, 155 irreducible k-points): 3 s on 4 vCPUs (AMD EPYC).", "Together these used 79 vCPU-minutes."]}}